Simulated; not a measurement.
{"formula": "AgAlTe2", "space_group": "I-42d", "property": "relaxed structure and ground state", "method": {"name": "optB86b-vdW", "program": "VASP 6.6.1", "in_general": "The crystal is relaxed with density functional theory in VASP, a plane-wave PAW code, using optB86b-vdW, a nonlocal van der Waals functional, with spin. DFT starts from a learned potential's guess (PET-MAD or PET-OMat) where that lies near the starting structure, and from the starting structure too where the guess goes far. A few collinear magnetic orders are tried wherever a moment survives, and the relaxation keeps the starting symmetry unless such an order lowers it. All this is at 0 K, for perfectly ordered crystals, without zero-point energy, spin–orbit coupling or a Hubbard U. VASP gives the energies, forces and stresses, and our own optimiser moves the atoms and the cell, with the stress corrected for the finite cutoff.", "caveats": ["Spin–orbit coupling, which is left out, may narrow this gap. In our tests on 257 tellurides, pooled over methods from PBE and r²SCAN to hybrids and G₀W₀, it took 0.2 eV off the gap in the median, and up to 0.6."]}, "structure": {"cell": {"a": 6.359, "c": 12.13}, "sites": [["Ag", "4a", 0, 0, 0], ["Al", "4b", 0, 0, 0.5], ["Te", "8d", 0.2682, 0.25, 0.125]], "relaxed_in": "optB86b-vdW", "starting_structure": "a measured one from the Crystallography Open Database", "before_relaxation": {"space_group": "I-42d", "cell": {"a": 6.296, "c": 11.83}, "sites": [["Ag", "4a", 0, 0, 0], ["Al", "4b", 0, 0, 0.5], ["Te", "8d", 0.26, 0.25, 0.125]]}}, "values": {"volume_Å3_per_atom": 30.66, "density_g_per_cm3": 5.28, "formation_energy_eV_per_atom": -0.303, "band_gap_eV": 1.07, "least_direct_gap_eV": 1.07, "magnetic_order": "none"}, "measured": ["Measured at an unlisted temperature: a = 6.296 Å and c = 11.830 Å (Hahn et al., Zeitschrift für anorganische und allgemeine Chemie, 1953; COD 1509169). The relaxed volume is 4.6% larger. In the measured cell, the relaxed fractional coordinates put every atom within 0.06 Å of its measured place."], "notes_on_the_results": {"notes": ["Relaxed AgAlTe₂: space group I-42d, 8 atoms in the primitive cell, 30.66 Å³ per atom, 5.28 g/cm³", "Neighbours: Ag has 4 Te at 2.78 Å [AgTe₄ tetrahedron, angles 107 to 114°]. Al has 4 Te at 2.65 Å [AlTe₄ tetrahedron]. Te has 2 Al at 2.65 Å and 2 Ag at 2.78 Å.", "Formation energy: −0.303 eV per atom, from fcc Ag (space group Fm-3m), fcc Al (space group Fm-3m) and trigonal Te (space group P3_121).", "Magnetism: no moments survive from a start with parallel spins.", "Band gap (optB86b-vdW): 1.07 eV, direct, at Γ. Spin–orbit coupling, which is left out, may narrow this gap. In our tests on 257 tellurides, pooled over methods from PBE and r²SCAN to hybrids and G₀W₀, it took 0.2 eV off the gap in the median, and up to 0.6."]}, "run_times": {"this_calculation": ["VASP, optB86b-vdW single point, 2 runs (8 atoms): 34 s (16 k-points, spin-polarised, light settings) and 63 s (75 k-points) on 16 vCPUs.", "The learned potential PET-OMat, finite-difference Hessian to precondition DFT's relaxation, 2 runs (8 atoms): 10 s each on 4 vCPUs (AMD EPYC).", "VASP, optB86b-vdW relaxation, 2 runs (8 atoms, 3 steps): 61 s (16 k-points) and 2.1 min (75 k-points) on 16 vCPUs.", "VASP, optB86b-vdW single point with band energies (8 atoms, 36 k-points, bands at 52 k-points): 91 s on 16 vCPUs (AMD EPYC).", "Together these used 1.7 vCPU-hours."]}}